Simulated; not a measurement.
{"formula": "HfZrNi2", "space_group": "Amm2", "property": "plasma frequency and Fermi velocity", "method": {"name": "r²SCAN", "program": "The DFT code and BoltzTraP2 26.3.1", "known_error": "In our tests on 28 metals, its plasma frequencies missed the measured ones by 13% in the median and were mostly too high, most of all in the magnets Fe and FeSn, at 1.7 and 2.6 times the measured."}, "notes": ["BoltzTraP2 interpolated the bands from 509 irreducible k-points. The sums over the Fermi surface are at 300 K, without spin–orbit coupling. The plasma frequency is Drude's, unscreened. All electrons are taken to have one mean free path λ, which isn't calculated. Correlations that make electrons heavier are left out."], "structure": {"cell": {"a": 4.043, "b": 3.24, "c": 9.928}, "sites": [["Hf", "2a", 0, 0, 0], ["Zr", "2b", 0.5, 0, 0.2776], ["Ni", "2a", 0, 0, 0.7213], ["Ni", "2b", 0.5, 0, 0.5544]], "relaxed_in": "r²SCAN", "starting_structure": "a calculated one from the Alexandria database"}, "values": {"plasma_frequency_eV": 3.72, "rms_fermi_velocity_1e5_m_per_s": 4.2, "resistivity_times_mean_free_path_1e-16_ohm_m2": 15.7, "lowest_plasma_frequency_eV": 3.38, "highest_plasma_frequency_eV": 4.19, "resistivity_times_mean_free_path_along_best_axis_1e-16_ohm_m2": 12.3, "resistivity_times_mean_free_path_along_worst_axis_1e-16_ohm_m2": 19.4}, "ground_state": {"method": "r²SCAN", "program": "dft", "energy_above_hull_meV_per_atom": 1, "magnetic_order": "none"}, "notes_on_the_results": {"notes": ["The plasma frequency is 4.19 eV along b, 3.55 along c and 3.38 along a, with a root mean square of 3.72. On their own k-mesh, these sums have 0.49 states per eV and atom at the Fermi level.", "The resistivity times λ is 12.3 × 10⁻¹⁶ Ω m² along b, 17.1 along c and 19.4 along a, with a harmonic mean of 15.7."]}, "run_times": {"this_property": ["r²SCAN single point with band energies, 3 runs (4 atoms, 672 k-points): from 21 s (bands at 204 k-points) to 26 s (bands at 320 k-points) on 4 vCPUs (AMD EPYC), summing to 71 s.", "BoltzTraP2, band interpolation and Boltzmann transport, 2 runs (4 atoms, 4 bands): 5 s (204 irreducible k-points) and 6 s (509 irreducible k-points) on 4 vCPUs (AMD EPYC).", "Together these used 5.5 vCPU-minutes."]}}